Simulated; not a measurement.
{"material": "amorphous Si₇₁Zn₂₉ oxide", "family": "silicate glasses and oxynitrides", "design": {"base": "Si", "second": "Zn", "second_percent": 29, "third": null, "third_percent": 0, "fourth": null, "fourth_percent": 0, "nitrogen": 0}, "nominal_atomic_percent": {"O": 63.1, "Si": 26.2, "Zn": 10.7}, "method": "The learned potential PET-MAD-S 1.6 cooled 6 melts of about 99 atoms (starting temperature 3900 to 4400 K) at 86 to 97 K/ps, with its pressure corrected to DFT's, to 45% of their starting temperature, and then to 300 K in a few ps. r²SCAN+rVV10 then relaxed each glass's atoms and volume at 0 K. Springs kept the hot anions from pairing. So fast a quench leaves more disorder than a real glass has, and the composition may really crystallise or unmix. VASP then calculated the cells in r²SCAN+rVV10 at one k-point, without spin. A cell counts as relaxed if no force is over 0.15 eV/Å. A learned potential proposes how the ions follow a strain or a field, and directions in which it slides are pinned. That can leave one cell's modulus a fifth too high. The moduli are Voigt's averages, an upper bound. Neighbours are counted within 1.32 times the cation's usual distance to its three nearest anions, and their means are over the cations. The mean bond length averages each kind of bond's median. The formation energy is from the elements' crystals and molecules, whose runs had their own cutoff and k-meshes, with no correction. The electrons' responses are plain r²SCAN's. The spectrum is of independent electrons on a finer mesh, with the empty bands raised by HSE06's shift. Tauc's line is fitted where α is 30,000 to 200,000 per cm, and no gap is given where it ends well below the cells' lowest transitions. The index is at 633 nm, from ε∞ in a finite field, with that spectrum's dispersion.", "check_against_measurements": {"summary": "Against measurements on dense films and bulk glasses of oxides and oxynitrides, this method's mean error, and its root-mean-square error in a change, were: density 1% low and 5% (45 cases); Young's modulus 18% low and 21% (29 cases); index 1% high and 3% (34 cases); dielectric constant κ 3% low and 37% (76 cases); Tauc gap 13% low and 23% (31 cases, and 1 with no value). Over amorphous materials of all sorts, they were 1% high and 2% for 50 bond lengths, and 1% high and 13% for 53 coordination numbers. No formation energy or thermal conductivity was compared.", "properties": {"density": {"bar": "met", "least_change_taken_as_resolved": "12%"}, "Young's modulus": {"bar": "missed, with an error in a change of 21% (23% among films), against a bar of 11% and 64% for predicting no change", "least_change_taken_as_resolved": "26%"}, "refractive index": {"bar": "missed, with an error in a change of 4.1% among films, against a bar of 3.5% and 19% for predicting no change", "least_change_taken_as_resolved": "7%"}, "dielectric constant κ": {"bar": "missed, with an error in a change of 37% (45% among films), against a bar of 15% and 90% for predicting no change", "least_change_taken_as_resolved": "57%"}, "Tauc gap": {"bar": "missed, with an error in a change of 23%, against a bar of 9% and 39% for predicting no change", "least_change_taken_as_resolved": "26%"}, "mean bond length": {"bar": "missed, with an error in a change of 2.7% among films, against a bar of 2% and 22% for predicting no change", "least_change_taken_as_resolved": "4%"}, "mean coordination number": {"bar": "missed, with an error in a change of 13% (15% among films), against a bar of 10% and 69% for predicting no change", "least_change_taken_as_resolved": "17%"}}}, "density_g_per_cm3": {"mean": 2.865, "standard_error": 0.052, "cells": 6}, "youngs_modulus_gpa": {"mean": 63.618, "standard_error": 5.504, "cells": 6}, "refractive_index": {"mean": 1.547, "standard_error": 0.005, "cells": 4}, "static_dielectric_constant": {"mean": 5.317, "standard_error": 0.057, "cells": 4}, "tauc_gap_ev": {"mean": 4.764, "standard_error": 0.082, "cells": 4}, "mean_coordination": {"mean": 3.964, "standard_error": 0.022, "cells": 6}, "mean_bond_length_angstrom": {"mean": 1.721, "standard_error": 0.004, "cells": 6}, "formation_energy_ev_per_atom": {"mean": -2.629, "standard_error": 0.008, "cells": 6}, "reuss_lower_bound_on_youngs_modulus_gpa": 55.2, "neighbours": {"O": {"Si": {"number": 1.665, "median_distance_angstrom": 1.622}, "Zn": {"number": 0.654, "median_distance_angstrom": 1.972}}, "Si": {"O": {"number": 4.013, "median_distance_angstrom": 1.622}}, "Zn": {"O": {"number": 3.844, "median_distance_angstrom": 1.972}}}, "spectrum": {"note": "Near and below the gap it includes the defect states that so fast a quench leaves.", "photon_energy_ev": [3.8, 4.3, 4.8, 5.3, 5.8, 6.3, 6.8, 7.3, 7.8], "epsilon_2": [0.0, 0.003, 0.008, 0.039, 0.133, 0.201, 0.303, 0.423, 0.551]}, "notes_on_the_results": {"remarks": ["HSE06's highest filled and lowest empty levels at Γ, which may be a defect's, lie 4.36, 4.25, 4.63, 4.97 eV apart in the cells. It puts the six levels on each side of the gap 1.32 eV further apart, on average, than r²SCAN does.", "Tauc's line is fitted to the cells' mean r²SCAN spectrum of independent electrons, raised by that much, where α is 30,000 to 200,000 cm⁻¹. α first reaches 10,000 cm⁻¹ at 5.45 eV and 100,000 cm⁻¹ at 7.50 eV.", "The cells' own indices are 1.555, 1.531, 1.552, 1.550, and those cells' mean density is 2.825 g/cm³."]}, "run_times": ["melt and quench on the learned potential PET-MAD-S 1.6 (with VASP's single points, to correct its pressure), 6 runs (98 to 100 atoms): 5,827 to 8,968 s each on 4 vCPUs (AMD EPYC).", "r²SCAN+rVV10 relaxation in VASP, 6 runs (98 to 100 atoms): 526 to 1,661 s each on 16 vCPUs (AMD EPYC, Intel Xeon).", "r²SCAN response to a field in VASP, 4 runs (98 to 100 atoms): 959 to 1,743 s each on 16 vCPUs (AMD EPYC, Intel Xeon).", "r²SCAN+rVV10 force constants in VASP, 4 runs (98 to 100 atoms): 1,171 to 1,593 s each on 16 vCPUs (AMD EPYC, Intel Xeon).", "r²SCAN+rVV10 elastic constants in VASP, 6 runs (98 to 100 atoms): 1,760 to 3,809 s each on 16 vCPUs (AMD EPYC, Intel Xeon).", "HSE06 levels in VASP, 4 runs (98 to 100 atoms): 145 to 299 s each on 16 vCPUs (AMD EPYC, Intel Xeon).", "r²SCAN optical spectrum in VASP, 4 runs (98 to 100 atoms): 578 to 855 s each on 16 vCPUs (AMD EPYC, Intel Xeon).", "r²SCAN response to a field in VASP (again, by damped steps, as the Born charges had missed their sum rule) (100 atoms): 2,779 s on 16 vCPUs (AMD EPYC)."]}